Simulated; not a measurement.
{"formula": "ZnNiPtO4", "space_group": "Imma", "property": "lattice thermal conductivity", "of": {"temperature_K": 600}, "method": {"name": "the phonons' Boltzmann equation with three-phonon, four-phonon and isotope scattering but none by spins, and wave-like tunnelling between branches, on forces from r²SCAN+U", "program": "The DFT code, phono3py 4.13 and FourPhonon 1.3, with our own scripts for the force constants", "known_error": "In our test of r²SCAN near 300 K on 44 crystals that are bonded in three dimensions, it lay typically 13% above single crystals' measured values and 50% above polycrystals', and one in ten was off by a factor of 2. None of those was a metal or a magnet, or held hydrogen."}, "notes": ["Ni and Pt are ordered here on sites with like surroundings, over which a real sample may mix them at random. The conductivity is the ordered model's. Scattering by disorder is left out, so the disordered alloy's may be several times lower, above all where it mixes unlike masses.", "The conductivity is a mean over directions, for the perfect lattice as it is at 0 K, whether or not that survives to this temperature.", "The force constants were fitted to the forces in 50 randomly displaced supercells, with Born charges found by perturbation theory with PBEsol+U, on the crystal as relaxed in that, with a U of 6.2 eV on Ni.", "The forces are those of the antiferromagnetic state that was calculated, at 0 K. Heat that the spins carry is left out, and so is their scattering of phonons. That scattering would lower the lattice's part, above all where the spins are disordered. In our test at 300 K, MnF₂, MnO and MnTe, and NiO and Fe₂O₃ with a U, came out at 0.7 to 1.4 times their measured conductivities, but Cr₂O₃ at 3.4 times.", "The strongest bonds set the cubic forces' share, which says little of a loosely held atom.", "The carriers' medians are weighted by the heat that each mode carries, and that of the free path needn't be the product of the other two. These medians follow whichever modes still carry the heat, so more scattering can raise them.", "Branches are counted from the lowest at each wavevector.", "The phonons' mesh has 630 wavevectors, and a listed mode's share of the heat is that of all its equivalent wavevectors together. The modes nearest Γ also stand for the longer waves that the mesh misses, so their shares, and those of the lowest frequencies, depend on the mesh.", "Tunnelling between branches is in the conductivity, and is left out of the shares of the heat and of the medians.", "The heat capacity and the diffusivity too are the vibrations' alone.", "Wavevectors q are in the reciprocal axes of the conventional cell.", "The values leave out spin–orbit coupling.", "The remaining notes are on the crystal's structure and ground state.", "In our tests on oxides of divalent Mn or Ni, the gap in r²SCAN with a U was mostly too narrow, by up to 1.8 eV.", "r²SCAN+U can choose the wrong magnetic order, or give one to a crystal that really has none."], "structure": {"cell": {"a": 5.863, "b": 6.121, "c": 8.557}, "sites": [["Zn", "4e", 0, 0.25, 0.6457], ["Ni", "4c", 0.25, 0.25, 0.25], ["Pt", "4a", 0, 0, 0], ["O", "8h", 0, 0.0196, 0.2359], ["O", "8i", 0.2276, 0.25, 0.0036]], "relaxed_in": "r²SCAN+U (U = 2.4 eV on Ni)", "starting_structure": "a calculated one from the Alexandria database"}, "values": {"conductivity_W_per_m_K": 16, "conductivity_by_axis_W_per_m_K": {"a": 12, "b": 21, "c": 14}, "isotopically_pure_conductivity_W_per_m_K": 16, "conductivity_in_100_nm_grains_W_per_m_K": 8.0, "conductivity_by_axis_within_one_100_nm_grain_W_per_m_K": {"a": 6.2, "b": 11, "c": 6.4}, "frequency_below_which_heat_is_carried_in_100_nm_grains_cm-1": {"50%": 81, "90%": 202}, "percent_of_heat_by_the_lowest_three_branches_in_100_nm_grains": 77, "lattice_thermal_diffusivity_mm2_per_s": 4.5, "isochoric_heat_capacity_MJ_per_m3_K": 3.49, "heat_carriers": {"median_free_path_nm": 97, "median_speed_km_per_s": 2.9, "median_lifetime_ps": 28, "percent_of_heat_capacity_that_carries_half_the_heat": 0.73}, "frequency_below_which_heat_is_carried_cm-1": {"50%": 59, "90%": 133}, "percent_of_heat_by_frequency_cm-1": {"0 to 25": 12, "25 to 50": 25, "50 to 75": 27, "75 to 100": 17, "100 to 125": 9, "125 to 150": 2, "150 to 175": 1, "175 to 200": 2, "200 to 225": 0, "over 225": 5}, "percent_of_heat_by_branch": {"1": 26, "2": 41, "3": 21, "4": 2, "5": 1, "6": 1, "7 to 42": 9}, "modes_that_carry_the_most_heat": [{"branch": 2, "at": "q = (0, 0, 1/5)", "equivalent_wavevectors": 2, "frequency_cm-1": 23, "speed_km_per_s": 3.0, "lifetime_ps": 370, "percent_of_heat": 3.8}, {"branch": 2, "at": "q = (0, 1/7, 0)", "equivalent_wavevectors": 2, "frequency_cm-1": 23, "speed_km_per_s": 3.0, "lifetime_ps": 290, "percent_of_heat": 3.0}, {"branch": 3, "at": "q = (0, 1/7, 0)", "equivalent_wavevectors": 2, "frequency_cm-1": 50, "speed_km_per_s": 6.3, "lifetime_ps": 55, "percent_of_heat": 2.4}, {"branch": 2, "at": "q = (1/9, 1/7, 1/5)", "equivalent_wavevectors": 8, "frequency_cm-1": 39, "speed_km_per_s": 3.1, "lifetime_ps": 76, "percent_of_heat": 2.4}, {"branch": 2, "at": "q = (1/9, 0, 1/5)", "equivalent_wavevectors": 4, "frequency_cm-1": 28, "speed_km_per_s": 2.8, "lifetime_ps": 150, "percent_of_heat": 2.1}, {"branch": 3, "at": "q = (0, 1/7, 1/5)", "equivalent_wavevectors": 4, "frequency_cm-1": 65, "speed_km_per_s": 5.8, "lifetime_ps": 32, "percent_of_heat": 2.0}, {"branch": 3, "at": "q = (1/9, 1/7, 0)", "equivalent_wavevectors": 4, "frequency_cm-1": 57, "speed_km_per_s": 5.8, "lifetime_ps": 34, "percent_of_heat": 2.0}, {"branch": 1, "at": "q = (1/9, 1/7, 0)", "equivalent_wavevectors": 4, "frequency_cm-1": 29, "speed_km_per_s": 2.9, "lifetime_ps": 120, "percent_of_heat": 1.9}], "heat_capacity_weighted_anharmonic_linewidth_percent_of_frequency": 1.8, "cubic_forces_at_classical_thermal_displacements_percent_of_harmonic": 21, "four_phonon_percent_of_heat_carrying_phonons_scattering": 10, "tunnelling_percent_of_conductivity": 3}, "ground_state": {"method": "r²SCAN+U", "program": "dft", "energy_above_hull_meV_per_atom": 0, "magnetic_order": "antiferromagnetic"}, "notes_on_the_results": {"notes": ["The conductivity would be 12% higher without four-phonon scattering, and unchanged in the relaxation-time approximation.", "Our own correction for the longest sound waves, which phono3py's mesh samples poorly, gives 14% of the conductivity.", "The grains' walls are taken to scatter every phonon. The conductivity in grains includes 0.41 W/(m K) of tunnelling, which was calculated again with the walls' scattering added to the modes' widths. The values by axis within one grain include tunnelling.", "By the fitted force constants, the lowest optical mode at Γ is 142 cm⁻¹, moving the atoms mostly along a, with 76% of its kinetic energy on Zn and 11% on Ni; and the lowest mode of the waves that double the cell, at q = (1/2, 0, 1/2), is 67 cm⁻¹, with 63% of its kinetic energy on Pt, 16% on O and 13% on Zn. A mode can be low because its atoms are heavy, so these shares needn't show which atom is held most loosely.", "A separate calculation of its harmonic spectrum, by frozen waves, found no imaginary mode at its own wavevectors."]}, "run_times": {"this_property": ["Drawing of randomly displaced supercells: 3 s on 4 vCPUs (AMD EPYC).", "r²SCAN+U single point, 54 runs (spin-polarised): from 37 s (84 atoms, 2×2×2 k-mesh) to 3.4 min (140 atoms, 12 k-points) on 16 vCPUs (AMD EPYC), summing to 74 min.", "PBEsol+U single point (28 atoms, 36 k-points, spin-polarised): 20 s on 4 vCPUs (AMD EPYC).", "PBEsol+U single point, 2 runs (28 atoms, spin-polarised): 23 s (144 k-points) and 24 s (192 k-points) on 16 vCPUs (AMD EPYC).", "PBEsol+U relaxation (28 atoms, 72 k-points, spin-polarised, 5 steps): 21 s on 16 vCPUs (AMD EPYC).", "PBEsol+U single point with band energies, 2 runs (28 atoms, 144 k-points, spin-polarised): 23 s (bands at 15 k-points) and 62 s (bands at 108 k-points) on 16 vCPUs (AMD EPYC).", "PBEsol+U DFPT permittivity and Born charges with their ground state (28 atoms, 72 k-points, further k-points of its own for the field's response, spin-polarised): 2.7 min on 16 vCPUs (AMD EPYC).", "phono3py and FourPhonon, phonon Boltzmann transport with three-phonon scattering and randomly sampled four-phonon processes, after a fit of force constants to given forces (14 atoms, 630 three-phonon q-points): 5.1 min on 16 vCPUs (AMD EPYC).", "Together these used 23 vCPU-hours."]}}